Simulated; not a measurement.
{"property": "XPS core-level shifts at a defect", "host": "bulk 2H-WSe₂", "formula": "WSe2", "space_group": "P6_3/mmc", "defect": "Cl on a site of Se next to a vacancy of Se", "symbol": "Cl_Se–v_Se(-1)", "charge": -1, "series": ["Core-level shifts of Cl in bulk 2H-WSe₂", "Core-level shifts of the host's atoms around a guest on a site of Se next to a vacancy of Se in bulk 2H-WSe₂"], "method": "Every value is calculated by DFT, and not measured, in the plane-wave PAW program VASP 6.6.1. The cell has 120 sites, on the measured lattice (Schutte et al., Journal of Solid State Chemistry, 1987, doi:10.1016/0022-4596(87)90057-0), with one mean-value k-point, a cutoff of 320 eV and the PAW files Cl_GW, Se_GW and W_sv. The start is the lowest state of this charge in an earlier search of many sites, shapes and spins, in r²SCAN and HSE06. Its relaxation is in the meta-GGA r²SCAN, as a closed shell. That state's bonds, charges and core levels are used to choose at most three atoms, within 5.5 Å of the defect. On that structure, r²SCAN, the screened hybrid HSE06 and the GGA PBEsol give each one's binding energy as the difference of two total energies (ΔSCF), without and with a whole core hole. Its electron leaves the cell, the valence electrons relax, and the atoms and the other core electrons are held. The hole has no spin, and there is no spin–orbit coupling. Such an energy holds a constant of the PAW file, so only its shift is given, from a reference in the same supercell. Our own code aligns each cell with the perfect one by its far atoms' core levels, and takes out the potential of a charged defect's images, as Kumagai and Oba's point charges (Phys. Rev. B 89, 195205) in the crystal's calculated static permittivity. Bader charges are from critic2, with the smooth valence density summed in the whole density's basins, so they can differ from all-electron ones. The warm-ups start from neutral atoms' density, which in a charged cell draws a harmless warning from VASP's mixer (BRMIX).", "definitions": "A positive shift is to a higher binding energy. It's that between two peaks of one sample, with one Fermi level, in the limit of few defects. A defect that moves the Fermi level also moves all the peaks together, which isn't counted. A charged defect's own potential is counted, with no screening by free carriers or by a nearby defect of the other sign. The initial-state part is from the Kohn–Sham core level in the ground state, and the screening part is the rest, which is negative where the electrons screen the hole better than at the reference. The final state is the one that an SCF with a closed shell reached, and there are no satellites, widths or intensities. Few atoms lie beside a dilute defect, so a shift doesn't show that its peak could be seen. A small v is a vacancy.", "lab_check": "This method missed its lab check, whose mark was a mean miss of 25%. On 36 shifts of a host's atom with one or two known bonds changed, r²SCAN's mean miss was 0.63 eV, or 56% of the measured shifts' mean size (59% in HSE06 and 52% in PBEsol). Of the 34 that were measured at 0.3 eV or more, it gave 33 the right sign and 1 almost no shift, but it gave the smaller shift of Si–H in silicon the wrong sign. All are lines of O, C, Si, Ge or As, so no metal's line was checked, and none was measured at a lone defect in a bulk crystal. They are of the same bond at a surface, at an interface or in a film, where its strain, screening and charge differ. Our shift was too large in 13 of the 14 where our defect was charged (mostly O–H), and too small in 15 of the 22 where it was neutral. On 6 shifts between two forms of a guest, mostly in heavily doped or implanted samples, r²SCAN's mean miss was 2.55 eV (89%), with every sign right. Most of that miss is from two shifts in SiO₂ between forms of opposite charge, which it made about 2.5 times too large.", "known_error": "In our tests in r²SCAN, a cell about twice as large moved 35 shifts at 16 charged defects by a mean 0.02 eV (1.5% of their mean size) and at most 0.08, and 12 shifts at 6 neutral ones by a mean 0.04 eV (6%) and at most 0.15, at a deep defect in silicon. A cutoff of 600 eV with harder PAW files for the light elements moved 20 shifts by a mean 0.01 eV (0.7%). Like atoms' core levels in the perfect cells differ by up to 0.04 eV, and mostly by under 0.01, so a shift of under 0.1 eV means little. Searching 61 defects again, with three times the random moves, found a lower state at 7 of their 183 stable charges (4%).", "lines": [{"line": "Cl 2p", "atom": "Cl1", "which": "the defect's own Cl", "neighbours_in_r²SCAN": "3 W at 2.43 to 2.45 Å", "Bader_charge_in_r²SCAN_e": -0.58, "against": "the line of Cl_Se(+1) in the same crystal", "shift_eV": {"r²SCAN": -1.01, "HSE06": -1.05, "PBEsol": -0.95}, "agreement_between_methods": "The three methods agree on the sign. They span 0.10 eV, or 10% of their mean size.", "parts_in_r²SCAN_eV": {"initial_state": -0.99, "screening": -0.02}, "alignment_and_images_included_in_r²SCAN_eV": -0.58, "reference_sites_in_r²SCAN": [{"neighbours": "3 W at 2.47 Å", "Bader_charge_e": -0.56}]}, {"line": "W 4f", "atom": "W3", "which": "the W whose bonds the defect changes most, or one of several such, which is on or near a site of its own, 2.4 Å from the nearest part of the defect", "neighbours_in_r²SCAN": "1 Cl at 2.45 Å, 4 Se at 2.49 to 2.60 Å and 1 W at 2.78 Å", "Bader_charge_in_r²SCAN_e": 0.92, "against": "the line of W in the perfect crystal", "shift_eV": {"r²SCAN": -0.58, "HSE06": -0.62, "PBEsol": -0.55}, "agreement_between_methods": "The three methods agree on the sign. They span 0.07 eV, or 12% of their mean size.", "parts_in_r²SCAN_eV": {"initial_state": -0.5, "screening": -0.08}, "alignment_and_images_included_in_r²SCAN_eV": -0.33, "reference_sites_in_r²SCAN": [{"neighbours": "6 Se at 2.52 Å", "Bader_charge_e": 1.08}]}, {"line": "Se 3d", "atom": "Se10", "which": "of the Se at and around the defect, the one with the largest initial-state shift, which is on or near a site of its own, 3.2 Å from the nearest part of the defect", "neighbours_in_r²SCAN": "3 W at 2.53 to 2.60 Å and 1 Cl at 3.20 Å", "Bader_charge_in_r²SCAN_e": -0.57, "against": "the line of Se in the perfect crystal", "shift_eV": {"r²SCAN": -0.55, "HSE06": -0.57, "PBEsol": -0.49}, "agreement_between_methods": "The three methods agree on the sign. They span 0.08 eV, or 15% of their mean size.", "parts_in_r²SCAN_eV": {"initial_state": -0.48, "screening": -0.07}, "alignment_and_images_included_in_r²SCAN_eV": -0.33, "reference_sites_in_r²SCAN": [{"neighbours": "3 W at 2.52 Å", "Bader_charge_e": -0.54}]}], "structure_in_r²SCAN": {"shape": "One Cl lies on a 3-fold site of Se, with 3 W at 2.43 to 2.45 Å. A 3-fold site of Se is empty, 3.41 Å from the Cl.", "largest_force_eV_per_Å": 0.03, "triplet_above_the_closed_shell_at_this_structure_and_k_point_eV": 0.43, "nearest_and_most_shifted_atoms": {"columns": "atom, x, y and z (Å from the defect's middle), Bader charge (e), and initial-state shift (eV; Cl 2p, Se 3d and W 4f) from its own site in the perfect crystal, or for one of the defect's own atoms from its reference", "rows": ["Cl1 0.024 -0.015 1.704 -0.58 -0.99", "W2 -0.183 1.707 -0.016 +0.93 -0.48", "W3 -1.588 -0.692 -0.005 +0.92 -0.50", "W4 1.590 -0.894 0.066 +0.91 -0.70", "Se5 1.524 2.706 -1.654 -0.59 -0.46", "Se6 -1.594 -2.664 -1.647 -0.58 -0.45", "Se7 1.607 -2.721 -1.673 -0.56 -0.37", "Se8 3.171 -0.022 -1.686 -0.56 -0.37", "Se9 -1.649 -2.736 1.597 -0.57 -0.47", "Se10 1.556 2.791 1.585 -0.57 -0.48", "Se11 -1.658 2.773 -1.722 -0.56 -0.32", "Se12 -3.233 0.053 -1.723 -0.56 -0.32", "Se13 1.652 -2.829 1.664 -0.55 -0.37", "Se14 3.294 -0.007 1.669 -0.54 -0.35", "Se15 -1.659 2.846 1.650 -0.55 -0.27", "Se16 -3.304 0.022 1.657 -0.54 -0.27", "W17 -3.317 1.916 -0.022 +1.04 -0.41"]}, "references": {"Cl_Se(+1)": "One Cl lies on a 3-fold site of Se, with 3 W at 2.47 Å."}, "primitive_cell_Å": ["3.2820 0.0000 0.0000", "-1.6410 2.8423 0.0000", "0.0000 0.0000 12.9600"], "supercell_matrix": [[0, -4, 0], [1, 0, 1], [-5, -3, 0]], "nearest_image_Å": 13.1}, "run_times": ["r²SCAN relaxation in VASP, with core levels and a triplet's single point, 2 runs (119 to 120 atoms): 706 to 857 s each on 16 vCPUs (AMD EPYC, Intel Xeon).", "r²SCAN relaxation of the perfect cell in VASP, with core levels (120 atoms): 341 s on 16 vCPUs (AMD EPYC).", "r²SCAN single point in VASP, and its Bader charges in critic2, 3 runs (119 to 120 atoms): 173 to 210 s each on 16 vCPUs (AMD EPYC, Intel Xeon).", "r²SCAN single points without a core hole and with each, in VASP, from a semilocal warm-up, 4 runs (119 to 120 atoms): 311 to 707 s each on 16 vCPUs (AMD EPYC, Intel Xeon).", "HSE06 single point without a core hole, in VASP, from a semilocal warm-up, 3 runs (119 to 120 atoms): 880 to 1,309 s each on 16 vCPUs (AMD EPYC).", "HSE06 single point with a core hole, in VASP, from a semilocal warm-up, 6 runs (119 to 120 atoms): 639 to 1,301 s each on 16 vCPUs (AMD EPYC, Intel Xeon).", "PBEsol single points without a core hole and with each, in VASP, from a semilocal warm-up, 4 runs (119 to 120 atoms): 219 to 410 s each on 16 vCPUs (AMD EPYC, Intel Xeon).", "PBEsol single point without a core hole, in VASP, from a semilocal warm-up (120 atoms): 109 s on 16 vCPUs (AMD EPYC)."]}